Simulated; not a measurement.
{"fragment": "AlCl4", "formula": "AlCl4", "face": "NiAl(100)", "about": "Part of a network of reactions for the thermal atomic layer deposition of NiAl on itself. The slab was cut from the crystal at rev-vdW-DF2's lattice (a = 2.881 Å), and is 8.6 Å thick, with its lowest 57% of atoms held and Al outermost. In rev-vdW-DF2 its surface energy is 26% above that of the lowest face that was tried, (110), at chemical potentials midway between those of the film's equilibria with its two neighbouring solids. In rev-vdW-DF2's tests of this slab with Cl, CO and an adatom, a finer k-mesh than the energies' moved an energy of adsorption by up to 0.02 eV (1.4%), a wider cell (where the site was the same) by 0.007 eV (0.4%), and more held layers by 0.03 eV (1.9%), where the percentages are of those energies' mean size.", "method": "Plane-wave PAW DFT. rev-vdW-DF2 made the structures and vibrations, from starts that learned potentials proposed, and r²SCAN+rVV10, optB88-vdW and RPBE are single points on those structures. optB88-vdW is close kin to rev-vdW-DF2, so their agreement shows little, and RPBE has no dispersion, so it binds large fragments too weakly. A star marks what is adsorbed. Each fragment is alone in its cell on a clean face, where a film that grows is crowded and rough. Energies are electronic, with no zero-point energy unless they say so. The slab is Al48Ni36, with its lowest 48 atoms held, in a cell of 1.00 nm² by 27.5 Å, with a dipole correction. Its k-mesh is 2×2 shifted for structures and 3×3 shifted for energies, which are extrapolated from a Gaussian smearing of 0.2 eV. Each energy had a search for lower electronic states. rev-vdW-DF2's also tested for a magnet, and the other methods have spin only where it found one. Free molecules and solids were relaxed in rev-vdW-DF2 too, in cells and meshes of their own, and each method has one cutoff for them and the slab. Atoms count as bonded within 1.22 times the sum of their covalent radii plus 0.1 Å, and hollows of different stacking aren't told apart. Wavenumbers are with the slab held still, so by the reduced mass the stretch of a bond to one of its atoms is too low, by up to about half where that atom is much the lighter.", "search": "The learned potential PET-MAD relaxed 112 starts, which were made by docking it at random sites. It then tried 96 changes to the lowest. Another learned potential relaxed 144 more starts. DFT relaxed 4 of the proposed structures.", "known_errors": ["Against 9 binding energies of H, O and small molecules on Ru, Rh and Ir, derived from measurements, the mean absolute error was 0.33 eV (29% of the mean size) in rev-vdW-DF2, 0.49 (43%) in r²SCAN+rVV10, 0.33 (29%) in optB88-vdW and 0.29 (25%) in RPBE. In rev-vdW-DF2, all of them were too strong. RPBE's error is mostly that of NH₃ and two alkanes, which it binds too weakly or not at all. In rev-vdW-DF2, 7 differences between them of over 0.2 eV (0.61 on average) were 25% off, and 100% had the right sign. So rev-vdW-DF2 missed our pass mark (0.2 eV and 25%, with differences under 50% off and 85% right in sign). Trends between faces are barely tested. No measured case had a halogen, a precursor or a large ligand, or was on Mo or a compound.", "In all 26 whole reactions that were checked against tabulated enthalpies (of metal halides, carbonyls and RuO₄), all four methods put the way from the gaseous precursor to the film too far uphill, by a mean 1.6 to 1.9 eV a molecule (47% to 57% of the mean size). Their spread doesn't show this error, and how it's shared among the steps is unknown.", "A random 75 early fragments were searched again, about three times as hard and from another seed. In rev-vdW-DF2 that found a state over 0.1 eV lower (3% of a mean formation energy) in 6 of them, by at most 0.8 eV. The larger ones among them had had about 50 to 65 starts on PET-MAD, where later ones have 112."], "first_starts_that_became_something_else_on_PET-MAD": {"AlCl3* + Cl*": 27, "AlCl* + 3 Cl*": 2, "AlCl2* + 2 Cl*": 1}, "formation_energy_eV": {"reaction": "Al(solid) + 4 HCl(g) → AlCl4* + 2 H2(g)", "rev-vdW-DF2": -7.38, "r²SCAN+rVV10": -7.77, "optB88-vdW": -7.78, "RPBE": -5.92, "range": "1.86 eV, 26% of their mean size (0.40 eV without RPBE)", "signs": "agree"}, "in_rev-vdW-DF2": {"bonded": "Al to 1 Al; Cl to 1 Al (×3)", "bonds_to_the_slab_Å": {"Al1–Al(s)": [2.63], "Cl2–Al(s)": [2.29], "Cl3–Al(s)": [2.28], "Cl4–Al(s)": [2.28]}, "own_bonds_Å": {"Al1–Cl2": 2.49, "Al1–Cl3": 2.54, "Al1–Cl4": 2.55, "Al1–Cl5": 2.12}, "bader_charge_e": -2.06, "bader_charges_e": {"Al1": 1.31, "Cl2": -0.85, "Cl3": -0.86, "Cl4": -0.86, "Cl5": -0.79}, "work_function_eV": {"clean": 4.22, "with_it": 5.16}, "largest_move_of_a_slab_atom_Å": 0.14, "poses_and_their_eV_above_it_on_the_structures_mesh": [["Al to 1 Al; Cl to 1 Al (×3)", 0.0], ["Al to 4 Al and 1 Ni; Cl to 1 Al (×4)", 0.15]], "structure_Å": "Al1 0.00 0.00 2.43; Cl2 -0.49 2.44 2.34; Cl3 2.36 0.93 2.23; Cl4 -2.54 -0.05 2.23; Cl5 0.09 -0.47 4.50; Al(s) 0.25 -1.26 0.14; Al(s) -0.55 2.71 0.06; Al(s) 1.91 1.10 0.00; Al(s) -2.20 0.30 0.00"}, "doubts": ["Some of these results are doubtful; see the notes after them."], "notes_on_the_results": {"doubts": ["In DFT 2 of its 4 starts didn't stay whole, and the lowest of those became AlCl3* + Cl*, so this minimum may be a high and short-lived one, whose energy is no guide to how strongly the face binds it."]}, "run_times": ["a search for a fragment's poses with the learned potential PET-MAD (89 atoms): 411 s on 16 vCPUs (AMD EPYC).", "relaxations with a learned potential, and not DFT (89 atoms): 11 s on one shared H100.", "rev-vdW-DF2 relaxation of a slab, 5 runs (84 to 89 atoms): 53 to 336 s each on 16 vCPUs (AMD EPYC, Intel Xeon).", "rev-vdW-DF2 single point on a slab, with a search for lower electronic states, 3 runs (84 to 89 atoms): 37 to 476 s each on 16 vCPUs (AMD EPYC, Intel Xeon).", "r²SCAN+rVV10 single point on a slab, with a search for lower electronic states, 2 runs (84 to 89 atoms): 109 to 130 s each on 16 vCPUs (AMD EPYC).", "optB88-vdW single point on a slab, with a search for lower electronic states, 2 runs (84 to 89 atoms): 43 to 73 s each on 16 vCPUs (AMD EPYC, Intel Xeon).", "RPBE single point on a slab, with a search for lower electronic states, 2 runs (84 to 89 atoms): 36 to 44 s each on 16 vCPUs (AMD EPYC, Intel Xeon).", "rev-vdW-DF2 force constants of an adsorbate by finite differences in the DFT code (89 atoms): 476 s on 16 vCPUs (Intel Xeon)."]}